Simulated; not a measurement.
{"material": "amorphous Ni₄₄Au₃₁P₂₅", "nominal_atomic_percent": {"Au": 31.0, "Ni": 44.0, "P": 25.0}, "how_its_cells_were_made": "The learned potential PET-MAD-S 1.6 cooled 6 melts of about 100 atoms (starting temperature 1500 to 1700 K) at 17 to 19 K/ps, with its pressure corrected to DFT's, to 45% of their starting temperature, and then to 300 K in a few ps. VASP, in r²SCAN at one k-point, without spin, then relaxed each glass's atoms and volume at 0 K. So fast a quench leaves more disorder than a real glass has, and the composition may really crystallise or unmix.", "caution": "Some of these results are doubtful; see the notes after them.", "cell": "Number 6 of 6. One cell's values scatter about the glass's.", "atoms_in_the_cell": {"Au": 31, "Ni": 44, "P": 25}, "structure": {"method": "A learned potential's quench, relaxed in r²SCAN by VASP.", "cubic_cell_side_angstrom": 11.217, "positions_angstrom": {"Au": [[4.86, 6.25, 10.29], [10.26, 7.41, 0.24], [3.11, 9.42, 3.99], [10.16, 3.29, 1.69], [9.37, 8.24, 5.64], [1.3, 4.88, 1.84], [7.8, 4.49, 7.63], [7.52, 6.15, 5.38], [2.75, 7.7, 6.17], [2.84, 6.93, 2.93], [1.16, 9.28, 7.82], [5.64, 8.05, 4.54], [7.56, 7.25, 10.83], [1.86, 7.17, 0.26], [3.26, 3.24, 4.91], [1.68, 4.93, 6.45], [0.55, 6.51, 4.56], [7.9, 1.56, 1.0], [0.46, 8.33, 2.52], [8.14, 9.79, 1.04], [8.97, 3.8, 4.64], [10.74, 3.1, 6.89], [5.55, 6.68, 7.5], [10.14, 5.75, 6.69], [4.38, 5.68, 5.19], [9.89, 5.88, 2.55], [9.47, 5.36, 9.71], [8.18, 7.35, 8.11], [7.86, 4.74, 0.85], [0.6, 9.37, 5.15], [0.53, 3.63, 4.2]], "Ni": [[5.31, 4.2, 8.45], [4.08, 2.94, 10.46], [4.2, 2.11, 2.89], [6.54, 1.44, 3.22], [0.31, 0.59, 6.23], [3.0, 0.6, 0.07], [5.31, 0.66, 1.07], [7.91, 9.32, 3.72], [10.69, 10.06, 0.68], [10.8, 7.37, 8.64], [5.68, 3.18, 1.22], [6.41, 7.93, 1.91], [5.58, 10.84, 8.1], [4.1, 4.67, 2.66], [9.65, 9.62, 7.8], [7.83, 1.47, 5.47], [6.67, 11.04, 10.35], [1.87, 1.46, 2.45], [3.24, 5.73, 8.27], [4.23, 8.31, 0.6], [9.04, 10.66, 9.93], [10.32, 1.01, 8.42], [6.49, 2.27, 9.61], [5.27, 1.5, 5.55], [1.0, 2.67, 9.04], [3.15, 8.15, 9.21], [10.48, 1.7, 10.8], [1.47, 2.67, 0.29], [1.03, 10.69, 10.08], [7.78, 0.88, 7.99], [10.53, 0.77, 2.39], [9.75, 11.16, 4.52], [1.9, 4.69, 10.13], [2.63, 0.68, 4.74], [2.01, 10.12, 1.51], [5.47, 10.14, 2.89], [6.38, 3.82, 5.45], [3.2, 10.86, 8.73], [2.21, 2.18, 6.97], [5.83, 8.72, 9.51], [4.48, 1.9, 8.07], [4.89, 10.12, 5.84], [6.39, 5.63, 3.01], [7.64, 10.17, 6.31]], "P": [[0.78, 0.63, 0.74], [2.88, 9.66, 10.76], [7.51, 9.77, 8.57], [6.04, 4.19, 10.54], [5.84, 3.51, 3.42], [8.73, 1.72, 3.39], [6.53, 10.97, 4.62], [4.53, 8.91, 7.69], [4.85, 6.44, 1.61], [3.63, 0.07, 2.47], [0.56, 1.2, 4.18], [8.01, 7.17, 3.19], [5.79, 9.75, 0.67], [3.65, 0.48, 6.65], [8.55, 1.59, 9.88], [6.44, 2.47, 7.21], [1.51, 6.61, 9.16], [11.07, 3.82, 10.48], [9.37, 0.32, 6.61], [1.24, 0.66, 8.21], [4.76, 0.81, 10.01], [3.01, 3.59, 8.53], [3.28, 3.21, 1.27], [10.64, 9.21, 9.8], [9.86, 9.88, 2.75]]}}, "density": {"method": "The volume that VASP's r²SCAN gave after the learned potential's quench.", "known_error": "Against 31 measured amorphous metals it was 3% high on average, and its root-mean-square error in a change was 9%.", "g_per_cm3": 11.1}, "resistivity": {"method": "Calculated by the Kubo–Greenwood formula, in r²SCAN without spin, by our plane-wave PAW DFT code, at 500 eV on a shifted 3×3×3 mesh. The formula's delta function is broadened to a half-width of 0.1 eV at 1/e of its height. The conductivity is averaged over the axes. The structure is VASP's relaxed one, with no thermal motion, so the temperature enters only by the Fermi function. Spin–orbit coupling, localisation beyond the cell, and a real sample's impurities, voids and surfaces are left out.", "known_error": "It narrowly missed our bar on 93 measured amorphous metals with under 40% of Mn, Fe and Co. It was about 10% low on average, and the root-mean-square error of the logarithm was 26% (32% among films), against 53% for one constant. By a split made afterwards, the 71 that are based on transition metals give 21% against 28%, with 83% of clearly different pairs in the right order, where our bar is 85%. All ten that measure over 300 µΩ cm came out at 0.4 to 0.7 of that. Only one of the 93 held nitrogen, and none was a boride or phosphide of an early transition metal.", "cautions": ["Some of these results are doubtful; see the notes after them."], "at_300_k_microohm_cm": 151.0, "at_other_broadenings_microohm_cm": {"0.05 eV": 160.0, "0.2 eV": 146.0, "0.4 eV": 151.0}, "notes_on_the_results": {"cautions": ["In this cell, the program found no broadening at which the conductivity is level at 300 K.", "Among the checked alloys that were calculated at 100 to 200 µΩ cm, one constant did as well as this method (22%), so a small difference from another such alloy may not be real."]}}, "density_of_states": {"method": "Our sums over the same levels, in r²SCAN without spin, by our plane-wave PAW DFT code, each broadened by exp(−x²/s²) with s = 0.15 eV, and counting both spins.", "known_error": "It wasn't checked against measurements. A measured Sommerfeld coefficient is larger than the bare one, by the electrons' coupling to vibrations and spins.", "at_the_fermi_level_per_ev_and_atom": 0.43}, "notes_on_the_results": {"caution": ["Some or all of this alloy's cells have partly unmixed, into domains about as wide as a cell. So the values can depend on the cell's size, and needn't be a uniform glass's."]}, "run_times": ["r²SCAN ground state and Kubo–Greenwood sums in our DFT code (100 atoms): 272 s on 16 vCPUs (AMD EPYC)."]}